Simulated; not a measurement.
{"step": "N2H4* + Br* → NH2NH* + HBr*", "face": "W(110)", "about": "Part of a network of reactions for the thermal atomic layer deposition of W on itself. The slab was cut from the crystal at rev-vdW-DF2's lattice (a = 3.172 Å), and is 6.7 Å thick, with its lowest 50% of atoms held. In rev-vdW-DF2's tests of this slab with Cl, CO and an adatom, a finer k-mesh than the energies' moved an energy of adsorption by up to 0.04 eV (2.1%), a wider cell (where the site was the same) by 0.010 eV (0.5%), and more held layers by 0.02 eV (0.8%), where the percentages are of those energies' mean size.", "method": "Plane-wave PAW DFT in our DFT code. rev-vdW-DF2 made the structures and vibrations, from starts that learned potentials proposed, and r²SCAN+rVV10, optB88-vdW and RPBE are single points on those structures. optB88-vdW is close kin to rev-vdW-DF2, so their agreement shows little, and RPBE has no dispersion, so it binds large fragments too weakly. A star marks what is adsorbed. Each fragment is alone in its cell on a clean face, where a film that grows is crowded and rough. Energies are electronic, with no zero-point energy unless they say so. The slab is W64, with its lowest 32 atoms held, in a cell of 1.14 nm² by 25 Å, with a dipole correction. Its k-mesh is 3×3 for structures and 3×3 for energies, which are extrapolated from a Gaussian smearing of 0.2 eV. Each energy had a search for lower electronic states. rev-vdW-DF2's also tested for a magnet, and the other methods have spin only where it found one. Wavenumbers are with the slab held still, so by the reduced mass the stretch of a bond to one of its atoms is too low, by up to about half where that atom is much the lighter. Reactants and products are each at their lowest found, and apart, from runs that aren't among those timed here. Atoms count as bonded within 1.22 times the sum of their covalent radii plus 0.1 Å, and hollows of different stacking aren't told apart.", "search": "The learned potential PET-MAD began 36 scans and 80 guesses with the bonds half made, and refined the lowest, which it also tried at 24 other places. Another learned potential climbed from 32 copies of the lowest tops. DFT tried 2 of the lowest paths, and a lower one may exist. Moves between sites and conformers are taken to be faster than the step. One calculator jumped between all these structures, which is the likely cause of any warning on its trajectory's energy.", "known_errors": ["Against 15 barriers of small molecules on Ru, Rh, Ir and NiAl, derived from measurements (three are those of functionals that match molecular beams, one of them RPBE), the mean absolute error was 0.41 eV (46% of the mean size) in rev-vdW-DF2, 0.50 (55%) in r²SCAN+rVV10, 0.35 (39%) in optB88-vdW and 0.16 (18%) in RPBE. On average rev-vdW-DF2 put the 7 from the gas 0.56 eV (77%) too low, the 5 splittings on the surface 0.29 eV (31%) too low and the 3 recombinations 0.28 eV (22%) too high. In rev-vdW-DF2, 29 differences between them of over 0.2 eV (0.87 on average) were 58% off, and 86% had the right sign. So rev-vdW-DF2 missed our pass mark (0.2 eV and 25%, with differences under 50% off and 85% right in sign). RPBE met it. Trends between faces are barely tested. No measured case had a halogen, a precursor or a large ligand, or was on Mo or a silicide.", "A random 162 steps were searched again on PET-MAD alone, about three times as hard and from another seed. In rev-vdW-DF2 its top was over 0.1 eV lower (about 14% of a typical barrier) in 24, and that much higher in 11. Only 10 of the lower ones were converged saddles that lead to the products, and those were at most 0.5 eV lower.", "As a test of the program alone, VASP made r²SCAN+rVV10 single points on the same structures for 1099 steps of smaller fragments without spin. Its barriers differed from our DFT code's by a mean 0.004 eV (0.6% of their mean size), and by at most 0.03."], "outcome": "The top is a saddle that was converged on DFT's forces, with a negative curvature along its mode. DFT relaxations from its two sides gave the structures before and after it. Those could stop at 0.05 eV/Å, so either may be a shelf and no true minimum.", "top_above_the_reactants_eV": {"r²SCAN+rVV10": 2.46, "optB88-vdW": 2.2, "RPBE": 2.14}, "reaction_energy_eV": {"rev-vdW-DF2": 1.17, "r²SCAN+rVV10": 1.31, "optB88-vdW": 1.14, "RPBE": 1.12, "range": "0.19 eV, 16% of their mean size (0.17 eV without RPBE)", "signs": "agree"}, "rates": {"about": "By transition-state theory, at kT/h over the highest in free energy of the top and the two sides, with no tunnelling, diffusion or count of equivalent paths. Where two fragments meet, a constant is per site, and is to be multiplied by both coverages. The adsorbate's atoms vibrate harmonically on a rigid slab, with imaginary modes and those under 50 cm⁻¹ raised to that, which understates the entropy of what is loosely bound.", "°C": [200, 300, 400], "forward": {"rev-vdW-DF2_zero_point_change_to_the_top_eV": -0.23, "rev-vdW-DF2_prefactor_over_the_top_at_300_°C_per_s": "3.7e+13", "log10_rate_constant_per_s": {"rev-vdW-DF2": [-8.0, -4.1, -1.4], "r²SCAN+rVV10": [-10.2, -6.0, -3.0], "optB88-vdW": [-7.5, -3.7, -1.1], "RPBE": [-6.9, -3.2, -0.6], "range": [3.3, 2.8, 2.4], "range_without_RPBE": [2.7, 2.3, 1.9]}}, "backward": {"rev-vdW-DF2_zero_point_change_to_the_top_eV": -0.09, "rev-vdW-DF2_prefactor_over_the_top_at_300_°C_per_s": "8.9e+12", "log10_rate_constant_per_s": {"rev-vdW-DF2": [2.3, 4.2, 5.6], "r²SCAN+rVV10": [1.6, 3.6, 5.0], "optB88-vdW": [2.5, 4.4, 5.7], "RPBE": [2.9, 4.7, 6.0], "range": [1.3, 1.1, 1.0], "range_without_RPBE": [0.9, 0.8, 0.7]}}}, "in_rev-vdW-DF2": {"apart": {"N2H4*": "N to 1 W (×2)", "Br*": "Br to 3 W", "HBr*": "Br to 1 W", "NH2NH*": "N to 2 W; N to 1 W"}, "along_the_path": {"before": {"eV_against_the_top_on_the_structures_mesh": -1.8, "parting_N1–H2_Å": 1.03, "forming_H2–Br7_Å": 3.62, "bonded": "N to 1 W; Br to 3 W"}, "top": {"eV_against_the_top_on_the_structures_mesh": 0.0, "parting_N1–H2_Å": 1.68, "forming_H2–Br7_Å": 1.56, "bonded": "N to 2 W; Br to 1 W"}, "after": {"eV_against_the_top_on_the_structures_mesh": -1.0, "parting_N1–H2_Å": 4.1, "forming_H2–Br7_Å": 1.47, "bonded": "N to 2 W; N to 1 W; Br to 1 W"}}, "at_the_top": {"bonds_to_the_slab_Å": {"N1–W(s)": [2.23, 2.3], "Br7–W(s)": [2.78]}, "own_bonds_Å": {"N1–H3": 1.03, "N1–N4": 1.46, "N4–H5": 1.03, "N4–H6": 1.03, "H2–Br7": 1.56}, "bader_charge_e": -0.54, "bader_charges_e": {"N1": -0.89, "H2": 0.26, "H3": 0.37, "N4": -0.67, "H5": 0.34, "H6": 0.35, "Br7": -0.3}, "work_function_eV": {"clean": 5.02, "with_it": 4.72}, "d_band_centre_of_the_bonded_atoms_when_clean_eV": 0.0, "largest_move_of_a_slab_atom_Å": 0.09, "wavenumbers_cm-1": "362i 39 68 94 108 192 228 271 317 487 579 805 919 1012 1218 1298 1321 1584 3238 3270 3349", "structure_Å": "N1 0.00 0.00 1.87; H2 1.35 -0.82 2.44; H3 0.58 0.71 2.34; N4 -1.03 -0.37 2.84; H5 -1.90 0.10 2.57; H6 -1.18 -1.38 2.74; Br7 2.81 -1.18 2.83; W(s) -0.54 1.33 0.07; W(s) 0.41 -1.21 0.04; W(s) 3.17 -1.22 0.08"}}, "run_times": ["a search for a fragment's poses with the learned potential PET-MAD (70 atoms): 84 s on 16 vCPUs (AMD EPYC).", "a search for a step's saddles with the learned potential PET-MAD (71 atoms): 4,056 s on 16 vCPUs (Intel Xeon).", "rev-vdW-DF2 search for a saddle and its ends in our DFT code, with the learned potential PET-MAD choosing the steps, 2 runs (71 atoms): 2,275 to 3,972 s each on 16 vCPUs (Intel Xeon).", "rev-vdW-DF2 relaxation of a slab in our DFT code (64 atoms): 78 s on 16 vCPUs (Intel Xeon).", "rev-vdW-DF2 single point on a slab in our DFT code, with a search for lower electronic states, 3 runs (64 to 71 atoms): 122 to 453 s each on 16 vCPUs (AMD EPYC, Intel Xeon).", "r²SCAN+rVV10 single point on a slab in our DFT code, with a search for lower electronic states, 2 runs (64 to 71 atoms): 151 to 203 s each on 16 vCPUs (AMD EPYC, Intel Xeon).", "optB88-vdW single point on a slab in our DFT code, with a search for lower electronic states, 2 runs (64 to 71 atoms): 45 to 84 s each on 16 vCPUs (AMD EPYC, Intel Xeon).", "RPBE single point on a slab in our DFT code, with a search for lower electronic states, 2 runs (64 to 71 atoms): 29 to 68 s each on 16 vCPUs (AMD EPYC, Intel Xeon).", "searches for saddles and their ends with a learned potential, and not DFT (71 atoms): 36 s on one shared H100.", "rev-vdW-DF2 force constants of an adsorbate by finite differences in our DFT code, 2 runs (71 atoms): 666 to 801 s each on 16 vCPUs (AMD EPYC)."]}